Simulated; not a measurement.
{"formula": "Ba2SrS3", "space_group": "P-3m1", "property": "lattice thermal conductivity", "of": {"temperature_K": 300}, "method": {"name": "the phonons' Boltzmann equation with three-phonon, four-phonon and isotope scattering, and wave-like tunnelling between branches, on forces from r²SCAN+rVV10", "program": "The DFT code, phono3py 4.13 and FourPhonon 1.3, with our own scripts for the force constants", "known_error": "In our test of r²SCAN near 300 K on 44 crystals that are bonded in three dimensions, it lay typically 13% above single crystals' measured values and 50% above polycrystals', and one in ten was off by a factor of 2."}, "notes": ["Ba and Sr are ordered here on sites with like surroundings, over which a real sample may mix them at random. The conductivity is the ordered model's. Scattering by disorder is left out, so the disordered alloy's may be several times lower, above all where it mixes unlike masses.", "The conductivity is a mean over directions, for the perfect lattice as it is at 0 K, whether or not that survives to this temperature.", "The force constants were fitted to the forces in 124 randomly displaced supercells, with Born charges found by perturbation theory with r²SCAN.", "The strongest bonds set the cubic forces' share, which says little of a loosely held atom.", "The carriers' medians are weighted by the heat that each mode carries, and that of the free path needn't be the product of the other two. These medians follow whichever modes still carry the heat, so more scattering can raise them.", "Branches are counted from the lowest at each wavevector.", "The phonons' mesh has 2,023 wavevectors, and a listed mode's share of the heat is that of all its equivalent wavevectors together. The modes nearest Γ also stand for the longer waves that the mesh misses, so their shares, and those of the lowest frequencies, depend on the mesh.", "Tunnelling between branches is in the conductivity, and is left out of the shares of the heat and of the medians.", "Wavevectors q are in the reciprocal axes of the conventional cell.", "The remaining notes are on the crystal's structure and ground state.", "The gap in r²SCAN+rVV10 is typically 20 to 30% too narrow, by our tests."], "structure": {"cell": {"a": 4.427, "c": 10.878}, "sites": [["Ba", "2d", "1/3", "2/3", 0.3271], ["Sr", "1a", 0, 0, 0], ["S", "1b", 0, 0, 0.5], ["S", "2d", "1/3", "2/3", 0.8457]], "relaxed_in": "r²SCAN+rVV10", "starting_structure": "a calculated one from the Open Quantum Materials Database"}, "values": {"conductivity_W_per_m_K": 5.0, "conductivity_by_axis_W_per_m_K": {"a": 4.9, "b": 4.9, "c": 5.3}, "isotopically_pure_conductivity_W_per_m_K": 5.0, "conductivity_in_100_nm_grains_W_per_m_K": 2.9, "conductivity_by_axis_within_one_100_nm_grain_W_per_m_K": {"a": 3.0, "b": 3.0, "c": 2.6}, "frequency_below_which_heat_is_carried_in_100_nm_grains_cm-1": {"50%": 63, "90%": 132}, "percent_of_heat_by_the_lowest_three_branches_in_100_nm_grains": 63, "lattice_thermal_diffusivity_mm2_per_s": 3.9, "isochoric_heat_capacity_MJ_per_m3_K": 1.29, "heat_carriers": {"median_free_path_nm": 57, "median_speed_km_per_s": 2.2, "median_lifetime_ps": 24, "percent_of_heat_capacity_that_carries_half_the_heat": 1.1}, "frequency_below_which_heat_is_carried_cm-1": {"50%": 42, "90%": 105}, "percent_of_heat_by_frequency_cm-1": {"0 to 20": 20, "20 to 40": 29, "40 to 60": 18, "60 to 80": 16, "80 to 100": 6, "100 to 120": 4, "120 to 140": 2, "over 140": 5}, "percent_of_heat_by_branch": {"1": 35, "2": 21, "3": 21, "4": 4, "5": 4, "6": 2, "7 to 18": 12}, "modes_that_carry_the_most_heat": [{"branch": 1, "at": "q = (1/17, 0, 1/7)", "equivalent_wavevectors": 6, "frequency_cm-1": 15, "speed_km_per_s": 2.2, "lifetime_ps": 400, "percent_of_heat": 4.0}, {"branch": 3, "at": "q = (0, 0, 1/7)", "equivalent_wavevectors": 2, "frequency_cm-1": 19, "speed_km_per_s": 4.3, "lifetime_ps": 260, "percent_of_heat": 3.7}, {"branch": 2, "at": "q = (1/17, 0, 1/7)", "equivalent_wavevectors": 6, "frequency_cm-1": 15, "speed_km_per_s": 2.2, "lifetime_ps": 350, "percent_of_heat": 3.7}, {"branch": 3, "at": "q = (1/17, 0, 0)", "equivalent_wavevectors": 6, "frequency_cm-1": 23, "speed_km_per_s": 4.7, "lifetime_ps": 53, "percent_of_heat": 3.0}, {"branch": 1, "at": "q = (1/17, 1/17, 0)", "equivalent_wavevectors": 6, "frequency_cm-1": 20, "speed_km_per_s": 2.2, "lifetime_ps": 300, "percent_of_heat": 2.7}, {"branch": 3, "at": "q = (0, 1/17, 1/7)", "equivalent_wavevectors": 6, "frequency_cm-1": 30, "speed_km_per_s": 4.4, "lifetime_ps": 47, "percent_of_heat": 1.9}, {"branch": 1, "at": "q = (2/17, 1/17, 1/7)", "equivalent_wavevectors": 12, "frequency_cm-1": 31, "speed_km_per_s": 2.0, "lifetime_ps": 130, "percent_of_heat": 1.7}, {"branch": 2, "at": "q = (1/17, 0, 0)", "equivalent_wavevectors": 6, "frequency_cm-1": 15, "speed_km_per_s": 3.1, "lifetime_ps": 65, "percent_of_heat": 1.6}], "heat_capacity_weighted_anharmonic_linewidth_percent_of_frequency": 1.8, "cubic_forces_at_classical_thermal_displacements_percent_of_harmonic": 18, "four_phonon_percent_of_heat_carrying_phonons_scattering": 6, "tunnelling_percent_of_conductivity": 2}, "ground_state": {"method": "r²SCAN+rVV10", "program": "dft", "energy_above_hull_meV_per_atom": 12, "magnetic_order": "none"}, "notes_on_the_results": {"notes": ["The conductivity would be 7% higher without four-phonon scattering, and unchanged in the relaxation-time approximation.", "Our own correction for the longest sound waves, which phono3py's mesh samples poorly, gives 10% of the conductivity.", "The grains' walls are taken to scatter every phonon. The conductivity in grains includes 0.10 W/(m K) of tunnelling, which was calculated again with the walls' scattering added to the modes' widths. The values by axis within one grain include tunnelling.", "By the fitted force constants, the lowest optical mode at Γ is 69 cm⁻¹, moving the atoms mostly perpendicular to c, with 96% of its kinetic energy on Ba; and the lowest mode of the waves that double the cell, at A, is 41 cm⁻¹, moving the atoms mostly perpendicular to c, with 87% of its kinetic energy on Ba and 13% on S. A mode can be low because its atoms are heavy, so these shares needn't show which atom is held most loosely.", "A separate calculation of its harmonic spectrum, by frozen waves, found no imaginary mode at its own wavevectors."]}, "run_times": {"this_property": ["Drawing of randomly displaced supercells: 1 s on 4 vCPUs (AMD EPYC).", "r²SCAN+rVV10 single point, 94 runs: from 6 s (24 atoms, 12 k-points) to 23 s (30 atoms, 36 k-points) on 16 vCPUs, summing to 15 min.", "r²SCAN+rVV10 single point, 34 runs: from 11 s (18 atoms, 16 k-points) to 19 s (18 atoms, 18 k-points) on 4 vCPUs, summing to 8.7 min.", "r²SCAN DFPT permittivity and Born charges with their ground state (6 atoms, 72 k-points, further k-points of its own for the field's response): 23 s on 4 vCPUs (AMD EPYC).", "phono3py and FourPhonon, phonon Boltzmann transport with three-phonon scattering and randomly sampled four-phonon processes, after a fit of force constants to given forces (6 atoms, 2,023 three-phonon q-points): 3.2 min on 16 vCPUs (AMD EPYC).", "Together these used 5.5 vCPU-hours."]}}